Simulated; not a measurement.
{"formula": "Ag2(NO3)Br", "space_group": "Pnma", "property": "effective masses", "method": {"name": "r²SCAN without spin–orbit coupling or phonons, as the bare bands' conductivity masses, averaged over each edge's carriers at 300 K", "program": "The DFT code and BoltzTraP2 26.3.1", "known_error": "We have no test on bands as narrow as its holes', whose masses depend strongly on the functional, and whose real carriers often hop as small polarons, while in our tests the electrons' masses of 12 semiconductors were 8% off HSE06's."}, "notes": ["A carrier's mass is the harmonic mean over directions.", "The distance to the next band is the least at one k-point, among the states within 0.1 eV of the edge.", "Coordinates of k are in the reciprocal axes of the conventional cell.", "The remaining notes are on the crystal's structure and ground state.", "r²SCAN puts Cu's and Ag's filled d levels too high, so such a compound's gap is typically 0.8 to 1.5 eV too narrow, and can close."], "values": {"electron_mass_mₑ": 1.3, "electron_masses_by_direction_mₑ": {"along b": 0.57, "along a": 2.5, "along c": 6.4}, "electron_density_of_states_mass_mₑ": 2.7, "effective_density_of_conduction_states_at_300_K_per_cm3": 1.1e+20, "conduction_bottom_at": "near k = (0.43, 0, 0)", "distance_to_the_next_conduction_band_eV": 0.0, "hole_mass_mₑ": 3.0, "hole_masses_by_direction_mₑ": {"along b": 1.6, "along a": 4.7, "along c": 7.2}, "hole_density_of_states_mass_mₑ": 6.1, "effective_density_of_valence_states_at_300_K_per_cm3": 3.8e+20, "valence_top_at": "near k = (0, 0.43, 0)", "distance_to_the_next_valence_band_eV": 0.0}, "structure": {"cell": {"a": 6.734, "b": 5.08, "c": 13.001}, "sites": [["Ag", "4c", 0.1399, 0.25, 0.2486], ["Ag", "4c", 0.2599, 0.25, 0.9733], ["N", "4c", 0.1456, 0.25, 0.6489], ["Br", "4c", 0.3885, 0.25, 0.4105], ["O", "4c", 0.2882, 0.25, 0.7102], ["O", "8d", 0.0719, 0.0363, 0.6178]], "relaxed_in": "r²SCAN", "starting_structure": "a measured one from the Crystallography Open Database"}, "ground_state": {"method": "r²SCAN", "program": "dft", "energy_above_hull_meV_per_atom": 0, "magnetic_order": "none"}, "run_times": {"this_property": ["r²SCAN single point with band energies, 6 runs (28 atoms, 24 k-points): from 14 s (bands at 32 k-points) to 46 s (bands at 320 k-points) on 16 vCPUs (AMD EPYC), summing to 3.0 min.", "r²SCAN single point with band energies (28 atoms, 24 k-points, bands at 2 k-points): 18 s on 4 vCPUs (AMD EPYC).", "BoltzTraP2, band interpolation and Boltzmann transport (28 atoms, 8 bands, 481 irreducible k-points): 21 s on 4 vCPUs (AMD EPYC).", "Together these used 51 vCPU-minutes."]}}